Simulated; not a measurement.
{"material": "Pbca HfO₂(011) on Fm-3m Au(111)", "what": "A dielectric film's permittivity, and the inverse capacitance of its ideal interface, calculated in r²SCAN+rVV10", "check_against_measurements": "The interface capacitance from this method failed its check against measurements, so it is only an ideal, abrupt interface's and shouldn't be taken for a real device's. On six measured capacitors it did worse than guessing, being about 60 m²/F too low for two of amorphous Al₂O₃, for which sapphire stood in, and from 7 too low to 9 too high for the others. The permittivities were far better than guessing, but also missed the bars that were set beforehand: the static one through a few crystals with soft modes, and the electronic one narrowly.", "cell": {"method": "Both lattices are from r²SCAN+rVV10 in VASP, and the electrode is strained to fit the film. This is the pair's smallest fit, whose faces needn't be those that would grow. The learned potential PET-MAD, with D3's dispersion, relaxed 32 placings and chose the endings and how the two lie. r²SCAN+rVV10 in our DFT code then relaxed the stack to 0.01 eV/Å, within any symmetry that it nearly had, and with the electrode's last 3 Å held where that potential left it. The DFT runs have no spin. It wasn't searched for unstable modes, and nothing tests whether the two would react.", "film": {"bulk_lattice_lengths_A": [5.037, 9.968, 5.214], "atoms": 120, "thickness_between_outer_atoms_A": 22.6, "plane_at_the_interface_before_relaxing": "2 O and 2 Hf"}, "electrode": {"bulk_lattice_lengths_A": [4.112, 4.112, 4.112], "atoms": 40, "thickness_between_outer_atoms_A": 9.8, "plane_at_the_interface_before_relaxing": "8 Au", "strain_in_the_plane": "+0.0% and −3.3%"}, "shortest_distance_across": "2.21 Å, from the electrode's Au to the film's O"}, "definitions": "The permittivity is along the film's normal. For a film of thickness t, 1/C per area is t/(ε ε₀) plus this one interface's inverse capacitance, and a capacitor's other interface adds its own. t counts from where the film would begin if all its atoms had the density of its middle, and each Å by which that plane is moved into the film adds 11.29/ε m²/F. A negative value only means that the film acts thinner than t. The added oxide thickness is the same quantity in Å of SiO₂. The electrode's imperfect screening is included. A small part of that, the Fermi level's rise within its bands, was worked out from its levels outside the program. Here t counts from 1.80 Å above the electrode's highest atom. Our DFT code's own output counts t from the input's dielectric_boundary, midway between the two sides, and lacks that small part, so it prints another value.", "with_relaxed_ions": {"method": "r²SCAN+rVV10, on 5×3 k-points with 0.15 eV of Gaussian smearing. A charged sheet over the film draws in 3×10¹² electrons per cm², and the values come from a straight line through the potential's change in the film. The ions relax in its field, at 0 K, with the film free along its normal and in shear but clamped in its plane. Constant forces cancel those that the first relaxation left.", "program": "Our DFT code (PAW, 500 eV)", "known_error": "The permittivity was a median of 4% from measurements at room temperature, on 39 crystals, but four of the five measured above 30 came out 18 to 110% too high. The inverse capacitance failed its check, and in trials on about 40 stacks a thicker film, a tighter relaxation or an electrode's finer k-mesh moved it by up to 0.8 m²/F, but for one that then fell into another structure.", "errors_from_the_lines_bend_and_any_leak_alone": {"permittivity": 0.1, "inverse_capacitance_m2_per_F": 0.05}, "static_permittivity": 20.0, "inverse_interface_capacitance_m2_per_F": 1.1, "added_oxide_thickness_A": 0.4}, "with_frozen_ions": {"method": "r²SCAN+rVV10, on 5×3 k-points with 0.15 eV of Gaussian smearing. A charged sheet over the film draws in 3×10¹² electrons per cm², and the values come from a straight line through the potential's change in the film. The ions are frozen.", "program": "Our DFT code (PAW, 500 eV)", "known_error": "The permittivity was 5% too high on average, against 36 measured crystals. This inverse capacitance wasn't compared with measurements. A k-mesh twice as fine moved it by up to 0.3 m²/F on ten electrodes. VASP repeated it within 0.5 on five of the six stacks that had a value in both codes.", "errors_from_the_lines_bend_and_any_leak_alone": {"permittivity": 0.002, "inverse_capacitance_m2_per_F": 0.01}, "electronic_permittivity": 4.8, "inverse_interface_capacitance_m2_per_F": 2.3, "added_oxide_thickness_A": 0.8}, "bulk_crystal": {"method": "The dielectric response of the film's bulk crystal in r²SCAN+rVV10, along the film's normal, at 0 K and in a fixed cell", "program": "our DFT code", "known_error": "Against measurements, the electronic value was 5% too high on average (41 crystals). The static one was a median of 5% off (43), but up to 60% too high where a mode is soft, and over three times too high in rutile.", "pressure_at_this_lattice_GPa": 1.1, "static_permittivity": 19.6, "electronic_permittivity": 4.79}, "structure": {"about": "As relaxed above. The first 120 atoms are the film's.", "cell_in_the_plane_A": [[5.037, 0.0], [0.0, 11.249]], "symbols": "Hf O Hf O O O O O O Hf O Hf Hf O Hf O O O O O O Hf O Hf Hf O Hf O O O O O O Hf O Hf Hf O Hf O O O O O O Hf O Hf Hf O Hf O O O O O O Hf O Hf Hf O Hf O O O O O O Hf O Hf Hf O Hf O O O O O O Hf O Hf Hf O Hf O O O O O O Hf O Hf Hf O Hf O O O O O O Hf O Hf Hf O Hf O O O O O O Hf O Hf Au Au Au Au Au Au Au Au Au Au Au Au Au Au Au Au Au Au Au Au Au Au Au Au Au Au Au Au Au Au Au Au Au Au Au Au Au Au Au Au", "positions_A": "4.21 1.90 39.74; 0.46 3.15 40.53; 1.31 7.46 39.84; 2.33 9.05 40.40; 2.49 5.79 39.75; 0.02 5.79 39.64; 2.61 0.53 39.43; 0.05 0.08 39.60; 4.58 8.15 39.17; 3.61 9.96 39.14; 2.99 3.18 38.83; 1.22 4.27 39.05; 3.78 6.34 38.16; 1.99 7.57 38.00; 1.27 0.49 37.85; 0.28 2.32 38.05; -0.06 10.14 37.38; 2.48 10.06 37.37; -0.01 4.80 37.30; 2.48 4.93 37.12; 3.02 1.27 36.85; 3.67 3.22 36.80; 4.40 7.49 36.52; 1.14 8.63 36.46; 3.75 10.88 35.76; 0.58 0.67 35.78; 1.15 5.06 35.46; 1.81 6.98 35.34; 2.40 3.34 35.14; 4.93 3.26 35.07; 2.44 9.38 34.93; 4.95 9.31 34.80; 4.31 5.64 34.60; 3.69 7.58 34.53; 3.11 0.77 34.20; 1.20 1.79 34.21; 3.67 4.00 33.45; 1.78 5.04 33.43; 1.22 9.45 33.12; 0.58 0.14 33.06; -0.06 7.73 32.83; 2.47 7.68 32.72; -0.06 2.53 32.62; 2.46 2.48 32.50; 3.10 10.07 32.28; 3.73 0.76 32.20; 4.30 5.17 31.90; 1.16 6.21 31.89; 3.73 8.42 31.14; 0.59 9.46 31.11; 1.16 2.63 30.81; 1.79 4.56 30.73; 2.43 0.91 30.51; 4.95 0.85 30.41; 2.43 6.95 30.30; 4.95 6.89 30.19; 4.31 3.24 29.97; 3.68 5.17 29.89; 3.11 9.58 29.59; 1.22 10.63 29.56; 3.68 1.59 28.82; 1.79 2.63 28.80; 1.21 7.04 28.50; 0.59 8.98 28.42; -0.06 5.32 28.20; 2.46 5.27 28.09; -0.06 0.11 27.98; 2.46 11.31 27.88; 3.11 7.65 27.65; 3.73 9.59 27.57; 4.31 2.75 27.27; 1.16 3.80 27.25; 3.73 6.00 26.50; 0.59 7.05 26.48; 1.16 0.20 26.19; 1.79 2.14 26.11; 2.44 9.74 25.89; 4.95 9.68 25.77; 2.43 4.53 25.66; 4.95 4.48 25.56; 4.31 0.83 25.32; 3.68 2.76 25.26; 3.11 7.17 24.96; 1.22 8.21 24.94; 3.69 10.43 24.18; 1.79 0.21 24.19; 1.20 4.63 23.85; 0.58 6.57 23.80; -0.05 2.91 23.58; 2.46 2.84 23.45; -0.05 8.96 23.32; 2.48 8.88 23.25; 3.09 5.24 23.03; 3.74 7.16 22.94; 4.33 0.29 22.61; 1.15 1.34 22.63; 3.74 3.60 21.90; 0.52 4.70 21.85; 1.21 9.02 21.57; 1.87 10.95 21.54; 2.43 7.31 21.26; 4.93 7.38 21.14; 2.42 2.14 21.03; 4.95 2.07 20.99; 4.60 9.85 20.33; 3.65 0.44 20.54; 2.95 4.66 20.35; 1.15 5.85 20.23; 3.67 7.93 19.46; 1.88 9.04 19.54; 1.27 2.24 19.29; 0.36 4.07 19.18; 4.86 0.84 18.80; 2.29 0.43 18.98; 4.90 6.47 18.79; 2.43 6.44 18.64; 2.64 3.10 18.06; 3.66 4.79 18.44; 4.35 9.05 17.91; 0.78 10.33 18.50; 0.28 4.50 6.00; 1.96 4.50 8.49; 1.09 5.92 10.91; 0.23 4.50 13.28; 1.86 4.50 15.73; 0.28 7.32 6.00; 1.96 7.31 8.49; 1.11 8.72 10.92; 0.21 7.32 13.35; 1.87 7.29 15.80; 2.80 5.91 6.00; 4.48 5.91 8.49; 3.62 7.32 10.91; 2.73 5.91 13.30; 4.38 5.85 15.75; 0.28 10.13 6.00; 1.96 10.13 8.49; 1.10 0.28 10.92; 0.22 10.12 13.31; 1.86 10.13 15.81; 2.80 8.72 6.00; 4.48 8.72 8.49; 3.61 10.12 10.90; 2.74 8.72 13.35; 4.38 8.68 15.72; 0.28 1.69 6.00; 1.96 1.69 8.49; 1.10 3.09 10.89; 0.24 1.69 13.31; 1.90 1.66 15.79; 2.80 0.28 6.00; 4.48 0.28 8.49; 3.62 1.69 10.90; 2.76 0.28 13.32; 4.40 0.30 15.76; 2.80 3.10 6.00; 4.48 3.10 8.49; 3.61 4.50 10.90; 2.75 3.08 13.31; 4.45 3.08 15.76"}, "run_times": ["structure search with the learned potential PET-MAD and D3 (160 atoms): 377 s on 16 vCPUs (AMD EPYC).", "r²SCAN+rVV10 relaxation of the stack in our DFT code (160 atoms): 839 s on 32 vCPUs (AMD EPYC).", "r²SCAN+rVV10 gating of the stack with frozen ions in our DFT code (160 atoms): 953 s on 32 vCPUs (AMD EPYC).", "r²SCAN+rVV10 gating of the stack with relaxed ions in our DFT code (160 atoms): 7,111 s on 60 vCPUs (Intel Xeon).", "r²SCAN+rVV10 dielectric response of the bulk crystal in our DFT code (24 atoms): 160 s on 16 vCPUs (AMD EPYC)."]}